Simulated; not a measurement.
{"formula": "ZnSn2O5", "space_group": "Cmcm", "property": "band gap under pressure", "method": {"name": "r²SCAN, from cells of slightly less and more volume with the shape and atoms relaxed, at 0 K", "program": "dft", "known_error": "In our tests of r²SCAN on nine mostly stiff crystals without moments, the gap's dE/d ln V was on average 1.0 eV from the measured one and its dE/dP 7 meV per GPa, though a soft crystal's error per GPa can be many times that."}, "notes": ["The slopes leave out spin–orbit coupling, which can change them.", "The remaining notes are on the crystal's structure and ground state.", "The gap of an oxide of Zn, Cd, In or tetravalent Sn in r²SCAN is often half the real one."], "values": {"gap_slope_with_pressure_meV_per_GPa": 31.6, "gap_slope_with_log_volume_eV": -5.06, "least_direct_gap_slope_with_log_volume_eV": -5.35, "hydrostatic_bulk_modulus_GPa": 160}, "structure": {"cell": {"a": 3.937, "b": 10.326, "c": 10.28}, "sites": [["Zn", "4c", 0, 0.1823, 0.25], ["Sn", "8f", 0, 0.1368, 0.567], ["O", "4c", 0, 0.7752, 0.25], ["O", "8f", 0, 0.0513, 0.1135], ["O", "8f", 0, 0.3076, 0.06]], "relaxed_in": "r²SCAN", "starting_structure": "a calculated one from the Alexandria database"}, "ground_state": {"method": "r²SCAN", "program": "dft", "energy_above_hull_meV_per_atom": 85, "band_gap_eV": 1.63, "band_gap_with_spin_orbit_eV": 1.63, "magnetic_order": "none"}, "notes_on_the_results": {"notes": ["With 2% less and more volume (steps of 0.02 in ln V), and the shape and atoms relaxed, the pressure changes by +3.34 and −3.05 GPa, which is a bulk modulus of 160 GPa. Each 1% of volume changes a by 0.34%, b by 0.29% and c by 0.37%.", "The r²SCAN gap changes by +101 meV when squeezed and by −101 meV when stretched, so dE/d ln V is −5.06 eV and dE/dP is 31.6 meV per GPa.", "The least direct gap changes by +107 meV when squeezed and by −107 meV when stretched, so its dE/d ln V is −5.35 eV and its dE/dP is 33.5 meV per GPa."]}, "run_times": {"this_property": ["r²SCAN relaxation in a fixed cell, 6 runs (16 atoms, 180 k-points): from 8 s (2 steps) to 16 s (5 steps) on 16 vCPUs (AMD EPYC), summing to 73 s.", "r²SCAN single point with band energies, 3 runs (16 atoms, 48 k-points, bands at 31 k-points): 12 to 14 s each on 4 vCPUs (AMD EPYC), summing to 38 s.", "Together these used 22 vCPU-minutes."]}}